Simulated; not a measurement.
{"material": "amorphous Zn₀.₆Ti₀.₄O₁.₄ on Si", "family": "amorphous insulators on silicon, germanium and other cubic channels", "design": {"channel": "Si", "host": "Zn", "guest": "Ti", "share": 0.4, "nitrogen": 0}, "what": "one periodic stack of amorphous Zn₀.₆Ti₀.₄O₁.₄ and Si(001), with two interfaces", "formula": "Ti22Zn33O93Si88", "method": "A stack is periodic, with two abrupt interfaces on Si(001), and has no native oxide, interlayer, hydrogen or fixed charge. The insulator has just enough extra anions to take the electrons of the faces' cut bonds. The insulator was melted and quenched between the faces by the learned potential PET-MAD, with every mass set to 25 u, under restraints that keep the channel whole, its back bonds free of anions, the anions apart and the film unpolarised. Then r²SCAN relaxed it for up to about eight steps at one k-point, with the channel's inner planes held, and lined up the two sides by the potentials at their atoms. The insulator's edges are medians over 6 cells of the glass alone, which PET-MAD quenched and r²SCAN relaxed. They are from PBE0 with 1/ε∞ of exact exchange, in one snapshot of PET-MAD's zero-point and 300 K vibrations. The channel's edges are HSE06's at r²SCAN's lattice, with the valence edge raised as spin–orbit coupling raises r²SCAN's. The code is our DFT code, but for the channel's lattice and spin–orbit shift and the glass's ε∞, which are VASP's.", "check_against_measurements": {"summary": "This method failed its check, against internal photoemission from one group on 12 channels and photoemission from seven groups on silicon. Between channels, a change in the insulator's conduction edge over the channel's valence edge was 0.68 eV off (root mean square), where 0.5 was allowed and predicting no change gives 0.70. A change of insulator was 0.69 eV off for electrons, against 0.64, and 0.87 for holes, against 0.92. Without silica, both were about twice as far off as predicting no change. Against internal photoemission, the conduction edges of insulators other than silica lay 0.5 eV too low on silicon, on average, and 0.5 eV too high on germanium. Barriers for holes were 0.7 eV too high on average, and Al₂O₃'s and HfO₂'s on silicon 0.9 to 2.3 eV too high. Nine of the alloy channels weren't compared, SiGe among them. The channel's gap, which the barrier for electrons subtracts, is unchecked, as are the density, the permittivity and the bonds.", "properties": {}}, "caveats": ["The potential feels no long-range field, and it sets where the ions near the interface end up, and so the interface's dipole. Melting eight pairs again in r²SCAN moved their mean barriers by up to 0.7 eV, and the standard errors leave that out.", "A stack has a gap if r²SCAN gives it over 0.3 eV at its one k-point. The others are averaged in, and the mean is unsound if they are the majority.", "By our own rule, a cell is partly crystallised if its cations' strongest Bragg peak is over half a perfect crystal's. Glassy ones have 0.15 to 0.4 of it, and some lie between.", "The hybrid's gaps of these glasses can miss those of real films by about 2 eV either way. Silica's is 9.9 eV against a measured 8.9 (Afanas'ev and Stesmans, 2000)."], "this_stack": {"electron_barrier_ev": 0.553, "hole_barrier_ev": 3.131, "r2scan_gap_at_one_k_point_ev": 0.615}, "mean_of_all_stacks": {"electron_barrier_ev": 0.514, "hole_barrier_ev": 3.17, "percent_with_a_gap": 100.0}, "partly_crystallised": false, "strongest_bragg_peak_of_the_cations": 0.214, "mean_atom_of_the_channel_faces": {"bonds_to_insulator_anions": 2.062, "bonds_to_insulator_cations": 0.0, "bonds_along_the_face": 0.0, "share_with_under_four_bonds": 0.0}, "largest_force_left_ev_angstrom": 0.134, "quench_ps": 15.3, "structure_from_learned_potential": {"lattice_angstrom": [[10.88, 0.0, 0.0], [0.0, 10.88, 0.0], [0.0, 0.0, 31.608]], "sites_fractional": [["Si", 0.9891, 0.9946, 0.432], ["Si", 0.2833, 0.2788, 0.4348], ["Si", 0.982, 0.4787, 0.4284], ["Si", 0.2668, 0.7767, 0.4309], ["Si", 0.4841, 0.9735, 0.4296], ["Si", 0.776, 0.2766, 0.4313], ["Si", 0.4878, 0.5013, 0.4381], ["Si", 0.7095, 0.7146, 0.4312], ["Si", 0.1308, 0.3715, 0.389], ["Si", 0.378, 0.1272, 0.3906], ["Si", 0.1246, 0.8815, 0.3881], ["Si", 0.3689, 0.6223, 0.3902], ["Si", 0.6192, 0.378, 0.3921], ["Si", 0.8786, 0.1309, 0.3881], ["Si", 0.6256, 0.8702, 0.3863], ["Si", 0.8703, 0.6246, 0.3896], ["Si", 0.0043, 0.2509, 0.3445], ["Si", 0.2514, 0.0049, 0.3453], ["Si", 0.9991, 0.7504, 0.3462], ["Si", 0.2479, 0.5009, 0.3451], ["Si", 0.5035, 0.2493, 0.3463], ["Si", 0.7517, 0.0019, 0.3454], ["Si", 0.4955, 0.7456, 0.3448], ["Si", 0.7459, 0.4982, 0.3458], ["Si", 0.125, 0.125, 0.3012], ["Si", 0.375, 0.375, 0.3012], ["Si", 0.125, 0.625, 0.3012], ["Si", 0.375, 0.875, 0.3012], ["Si", 0.625, 0.125, 0.3012], ["Si", 0.875, 0.375, 0.3012], ["Si", 0.625, 0.625, 0.3012], ["Si", 0.875, 0.875, 0.3012], ["Si", 0.0, 0.0, 0.2582], ["Si", 0.25, 0.25, 0.2582], ["Si", 0.0, 0.5, 0.2582], ["Si", 0.25, 0.75, 0.2582], ["Si", 0.5, 0.0, 0.2582], ["Si", 0.75, 0.25, 0.2582], ["Si", 0.5, 0.5, 0.2582], ["Si", 0.75, 0.75, 0.2582], ["Si", 0.125, 0.375, 0.2151], ["Si", 0.375, 0.125, 0.2151], ["Si", 0.125, 0.875, 0.2151], ["Si", 0.375, 0.625, 0.2151], ["Si", 0.625, 0.375, 0.2151], ["Si", 0.875, 0.125, 0.2151], ["Si", 0.625, 0.875, 0.2151], ["Si", 0.875, 0.625, 0.2151], ["Si", 0.0, 0.25, 0.1721], ["Si", 0.25, 0.0, 0.1721], ["Si", 0.0, 0.75, 0.1721], ["Si", 0.25, 0.5, 0.1721], ["Si", 0.5, 0.25, 0.1721], ["Si", 0.75, 0.0, 0.1721], ["Si", 0.5, 0.75, 0.1721], ["Si", 0.75, 0.5, 0.1721], ["Si", 0.125, 0.125, 0.1291], ["Si", 0.375, 0.375, 0.1291], ["Si", 0.125, 0.625, 0.1291], ["Si", 0.375, 0.875, 0.1291], ["Si", 0.625, 0.125, 0.1291], ["Si", 0.875, 0.375, 0.1291], ["Si", 0.625, 0.625, 0.1291], ["Si", 0.875, 0.875, 0.1291], ["Si", 0.9994, 0.0041, 0.0841], ["Si", 0.2516, 0.2444, 0.0872], ["Si", 0.0002, 0.5022, 0.0878], ["Si", 0.2516, 0.7477, 0.0847], ["Si", 0.4985, 0.0024, 0.0866], ["Si", 0.7502, 0.2496, 0.0837], ["Si", 0.502, 0.5037, 0.0844], ["Si", 0.7512, 0.7456, 0.0869], ["Si", 0.1244, 0.3726, 0.0485], ["Si", 0.3733, 0.1232, 0.0418], ["Si", 0.1289, 0.8773, 0.0424], ["Si", 0.3783, 0.6268, 0.0391], ["Si", 0.6294, 0.3816, 0.0404], ["Si", 0.8756, 0.1279, 0.0377], ["Si", 0.6235, 0.8721, 0.047], ["Si", 0.8802, 0.6249, 0.0435], ["Si", 0.9957, 0.277, 0.9993], ["Si", 0.2729, 0.9754, 0.9977], ["Si", 0.9815, 0.774, 0.002], ["Si", 0.2614, 0.4731, 0.0046], ["Si", 0.4761, 0.2749, 0.0029], ["Si", 0.76, 0.9713, 0.0019], ["Si", 0.4914, 0.7754, 0.9984], ["Si", 0.7853, 0.482, 0.9981], ["O", 0.5465, 0.8864, 0.7379], ["O", 0.9599, 0.242, 0.6543], ["O", 0.0783, 0.5181, 0.5497], ["O", 0.2174, 0.0059, 0.9501], ["O", 0.2324, 0.2187, 0.4787], ["O", 0.1802, 0.5041, 0.9628], ["O", 0.7411, 0.0131, 0.7868], ["O", 0.8524, 0.4494, 0.6204], ["O", 0.7234, 0.9876, 0.8715], ["O", 0.5911, 0.5375, 0.5904], ["O", 0.8886, 0.3773, 0.9867], ["Zn", 0.473, 0.566, 0.7313], ["Zn", 0.2334, 0.6724, 0.777], ["O", 0.7282, 0.9412, 0.6475], ["O", 0.6067, 0.3109, 0.548], ["Zn", 0.971, 0.159, 0.5973], ["O", 0.1344, 0.0824, 0.6382], ["Ti", 0.2083, 0.5464, 0.5907], ["O", 0.8357, 0.8813, 0.7279], ["Zn", 0.7267, 0.9441, 0.4752], ["O", 0.3638, 0.3701, 0.9903], ["O", 0.23, 0.9247, 0.8652], ["O", 0.9838, 0.9585, 0.9055], ["Zn", 0.1339, 0.856, 0.9181], ["Zn", 0.12, 0.9013, 0.7146], ["Zn", 0.0412, 0.4483, 0.7492], ["O", 0.0432, 0.5447, 0.4689], ["Ti", 0.9762, 0.4107, 0.655], ["Zn", 0.2308, 0.2925, 0.5898], ["Zn", 0.3722, 0.8705, 0.7465], ["O", 0.3515, 0.2006, 0.8932], ["O", 0.4995, 0.7687, 0.6514], ["Ti", 0.7512, 0.9498, 0.5861], ["Ti", 0.7207, 0.1868, 0.5322], ["O", 0.5672, 0.7437, 0.9547], ["O", 0.7324, 0.2123, 0.4758], ["O", 0.2626, 0.4725, 0.8809], ["O", 0.6019, 0.5475, 0.6864], ["O", 0.6336, 0.3101, 0.6329], ["O", 0.0311, 0.0625, 0.7235], ["Zn", 0.5242, 0.7096, 0.5028], ["Ti", 0.647, 0.1125, 0.829], ["O", 0.5322, 0.5428, 0.7913], ["O", 0.2141, 0.698, 0.5565], ["O", 0.4789, 0.9066, 0.8947], ["O", 0.027, 0.728, 0.9555], ["O", 0.7223, 0.6771, 0.7549], ["Zn", 0.3414, 0.0244, 0.9005], ["O", 0.2903, 0.9074, 0.6904], ["Zn", 0.366, 0.1988, 0.8266], ["O", 0.7985, 0.0148, 0.5279], ["Zn", 0.5332, 0.1774, 0.6135], ["O", 0.1176, 0.9384, 0.5503], ["O", 0.5606, 0.0091, 0.4735], ["Zn", 0.081, 0.923, 0.6133], ["Zn", 0.8869, 0.6445, 0.9235], ["Ti", 0.095, 0.1733, 0.6875], ["Zn", 0.5734, 0.9185, 0.6766], ["O", 0.1215, 0.4252, 0.6235], ["Zn", 0.1151, 0.9117, 0.819], ["Ti", 0.6356, 0.8883, 0.9131], ["O", 0.8843, 0.9049, 0.4524], ["O", 0.4425, 0.8215, 0.5382], ["Ti", 0.6913, 0.8585, 0.7652], ["O", 0.4931, 0.4504, 0.9103], ["Zn", 0.9004, 0.0311, 0.7626], ["Zn", 0.3576, 0.7917, 0.8658], ["O", 0.9762, 0.3254, 0.7926], ["O", 0.1061, 0.2053, 0.557], ["Zn", 0.493, 0.9955, 0.5307], ["Zn", 0.5601, 0.3584, 0.7792], ["Ti", 0.2805, 0.8594, 0.5561], ["O", 0.0778, 0.2395, 0.9583], ["O", 0.2546, 0.7214, 0.9137], ["O", 0.3842, 0.382, 0.4472], ["O", 0.3398, 0.6539, 0.8281], ["O", 0.0944, 0.2222, 0.8729], ["Ti", 0.7577, 0.5612, 0.7136], ["Ti", 0.6647, 0.6297, 0.8149], ["Zn", 0.6298, 0.6606, 0.6325], ["Zn", 0.2902, 0.2927, 0.735], ["O", 0.2292, 0.2287, 0.7909], ["O", 0.6792, 0.9831, 0.958], ["Ti", 0.0922, 0.6529, 0.5103], ["Zn", 0.9738, 0.622, 0.8267], ["O", 0.9583, 0.7415, 0.5223], ["Zn", 0.0572, 0.1086, 0.92], ["Ti", 0.3399, 0.7583, 0.6635], ["O", 0.4487, 0.3595, 0.8336], ["Ti", 0.8542, 0.8449, 0.6723], ["O", 0.2583, 0.637, 0.6374], ["O", 0.9601, 0.8079, 0.8317], ["O", 0.0241, 0.8407, 0.6657], ["O", 0.4494, 0.372, 0.7291], ["Zn", 0.6001, 0.5854, 0.926], ["Zn", 0.4806, 0.4478, 0.5424], ["Ti", 0.1728, 0.1042, 0.5162], ["O", 0.4846, 0.0564, 0.6587], ["Zn", 0.2111, 0.3162, 0.9051], ["O", 0.6153, 0.0692, 0.5699], ["Zn", 0.8107, 0.3812, 0.7963], ["O", 0.8825, 0.376, 0.4463], ["Zn", 0.9397, 0.4163, 0.548], ["O", 0.2032, 0.8555, 0.769], ["O", 0.0155, 0.5846, 0.8865], ["Ti", 0.4285, 0.519, 0.8513], ["O", 0.6629, 0.7994, 0.8181], ["O", 0.4846, 0.5421, 0.4911], ["O", 0.7827, 0.7821, 0.9027], ["O", 0.6284, 0.2088, 0.8798], ["O", 0.5695, 0.6207, 0.8657], ["O", 0.12, 0.3348, 0.7102], ["O", 0.7873, 0.5026, 0.5412], ["O", 0.6981, 0.7571, 0.4834], ["O", 0.4925, 0.0831, 0.8169], ["Zn", 0.9594, 0.9221, 0.5181], ["Ti", 0.8695, 0.8939, 0.8698], ["Zn", 0.7931, 0.676, 0.5338], ["O", 0.604, 0.6114, 0.4308], ["O", 0.0563, 0.0439, 0.4762], ["O", 0.3184, 0.0266, 0.5298], ["O", 0.0868, 0.5824, 0.7828], ["O", 0.2705, 0.1527, 0.6971], ["O", 0.0058, 0.0569, 0.8124], ["O", 0.8464, 0.2587, 0.5607], ["O", 0.5304, 0.2253, 0.9586], ["O", 0.7283, 0.7928, 0.5757], ["Ti", 0.5055, 0.2825, 0.9042], ["O", 0.202, 0.7424, 0.4757], ["Ti", 0.704, 0.4186, 0.5874], ["O", 0.3523, 0.184, 0.6099], ["O", 0.3262, 0.4433, 0.5722], ["Ti", 0.0758, 0.2105, 0.8158], ["O", 0.3852, 0.8785, 0.988], ["O", 0.3491, 0.6878, 0.7228], ["Zn", 0.5664, 0.367, 0.6828], ["O", 0.7568, 0.55, 0.9527], ["O", 0.8713, 0.8737, 0.9929], ["O", 0.9258, 0.5027, 0.7025], ["O", 0.9121, 0.9872, 0.5992], ["Ti", 0.1687, 0.5821, 0.9113], ["O", 0.7218, 0.4241, 0.7428], ["O", 0.2935, 0.8901, 0.6124], ["O", 0.6882, 0.2545, 0.8017], ["O", 0.784, 0.6968, 0.6669], ["O", 0.8062, 0.5443, 0.8254], ["Ti", 0.3187, 0.0616, 0.6501], ["O", 0.382, 0.8694, 0.4448]]}, "structure_after_r2scan": {"lattice_angstrom": [[10.88, 0.0, 0.0], [0.0, 10.88, 0.0], [0.0, 0.0, 31.608]], "sites_fractional": [["Si", 0.9892, 0.9942, 0.4296], ["Si", 0.2827, 0.2772, 0.4331], ["Si", 0.981, 0.4775, 0.427], ["Si", 0.265, 0.7767, 0.4297], ["Si", 0.4839, 0.9719, 0.4278], ["Si", 0.7771, 0.2744, 0.4302], ["Si", 0.4864, 0.4995, 0.4358], ["Si", 0.7083, 0.7148, 0.429], ["Si", 0.1301, 0.3708, 0.3886], ["Si", 0.3773, 0.1262, 0.39], ["Si", 0.1243, 0.8808, 0.3869], ["Si", 0.3657, 0.622, 0.3899], ["Si", 0.6204, 0.3759, 0.392], ["Si", 0.8783, 0.1306, 0.3871], ["Si", 0.6252, 0.8707, 0.3849], ["Si", 0.8702, 0.6241, 0.389], ["Si", 0.0044, 0.2511, 0.3438], ["Si", 0.2513, 0.0044, 0.3446], ["Si", 0.9986, 0.7495, 0.3455], ["Si", 0.2472, 0.4999, 0.3445], ["Si", 0.5035, 0.2492, 0.3459], ["Si", 0.7517, 0.0016, 0.3446], ["Si", 0.4939, 0.7441, 0.3443], ["Si", 0.7458, 0.4973, 0.3454], ["Si", 0.125, 0.125, 0.3012], ["Si", 0.375, 0.375, 0.3012], ["Si", 0.125, 0.625, 0.3012], ["Si", 0.375, 0.875, 0.3012], ["Si", 0.625, 0.125, 0.3012], ["Si", 0.875, 0.375, 0.3012], ["Si", 0.625, 0.625, 0.3012], ["Si", 0.875, 0.875, 0.3012], ["Si", 0.0, 0.0, 0.2582], ["Si", 0.25, 0.25, 0.2582], ["Si", 0.0, 0.5, 0.2582], ["Si", 0.25, 0.75, 0.2582], ["Si", 0.5, 0.0, 0.2582], ["Si", 0.75, 0.25, 0.2582], ["Si", 0.5, 0.5, 0.2582], ["Si", 0.75, 0.75, 0.2582], ["Si", 0.125, 0.375, 0.2151], ["Si", 0.375, 0.125, 0.2151], ["Si", 0.125, 0.875, 0.2151], ["Si", 0.375, 0.625, 0.2151], ["Si", 0.625, 0.375, 0.2151], ["Si", 0.875, 0.125, 0.2151], ["Si", 0.625, 0.875, 0.2151], ["Si", 0.875, 0.625, 0.2151], ["Si", 0.0, 0.25, 0.1721], ["Si", 0.25, 0.0, 0.1721], ["Si", 0.0, 0.75, 0.1721], ["Si", 0.25, 0.5, 0.1721], ["Si", 0.5, 0.25, 0.1721], ["Si", 0.75, 0.0, 0.1721], ["Si", 0.5, 0.75, 0.1721], ["Si", 0.75, 0.5, 0.1721], ["Si", 0.125, 0.125, 0.1291], ["Si", 0.375, 0.375, 0.1291], ["Si", 0.125, 0.625, 0.1291], ["Si", 0.375, 0.875, 0.1291], ["Si", 0.625, 0.125, 0.1291], ["Si", 0.875, 0.375, 0.1291], ["Si", 0.625, 0.625, 0.1291], ["Si", 0.875, 0.875, 0.1291], ["Si", 0.9989, 0.004, 0.0839], ["Si", 0.2507, 0.2449, 0.0868], ["Si", 0.0006, 0.5016, 0.0872], ["Si", 0.2518, 0.7476, 0.0843], ["Si", 0.4988, 0.0014, 0.0862], ["Si", 0.7506, 0.25, 0.0835], ["Si", 0.5017, 0.504, 0.0842], ["Si", 0.751, 0.7458, 0.0864], ["Si", 0.1239, 0.3719, 0.047], ["Si", 0.3723, 0.1224, 0.0414], ["Si", 0.1276, 0.8767, 0.0419], ["Si", 0.3775, 0.6259, 0.0379], ["Si", 0.6293, 0.3825, 0.0401], ["Si", 0.875, 0.1277, 0.0368], ["Si", 0.6229, 0.8711, 0.0457], ["Si", 0.8796, 0.6246, 0.0426], ["Si", 0.9938, 0.2776, 0.9978], ["Si", 0.2719, 0.9745, 0.9973], ["Si", 0.9806, 0.774, 0.001], ["Si", 0.262, 0.471, 0.003], ["Si", 0.476, 0.2745, 0.0034], ["Si", 0.7606, 0.97, 0.0011], ["Si", 0.4899, 0.7754, 0.9972], ["Si", 0.7843, 0.4827, 0.9971], ["O", 0.5477, 0.8844, 0.7368], ["O", 0.9612, 0.241, 0.652], ["O", 0.0789, 0.5156, 0.5488], ["O", 0.2158, 0.0061, 0.9495], ["O", 0.2322, 0.2186, 0.4777], ["O", 0.1814, 0.501, 0.9605], ["O", 0.7417, 0.0164, 0.7845], ["O", 0.8602, 0.4474, 0.6163], ["O", 0.7199, 0.9897, 0.8689], ["O", 0.5915, 0.5375, 0.5874], ["O", 0.8872, 0.3783, 0.9845], ["Zn", 0.4766, 0.5722, 0.7253], ["Zn", 0.2351, 0.6742, 0.7754], ["O", 0.7184, 0.9419, 0.6444], ["O", 0.6096, 0.3104, 0.5461], ["Zn", 0.9706, 0.1502, 0.5963], ["O", 0.1362, 0.0831, 0.6358], ["Ti", 0.2119, 0.5431, 0.5882], ["O", 0.8358, 0.8918, 0.7229], ["Zn", 0.7275, 0.9453, 0.4735], ["O", 0.3648, 0.3683, 0.9876], ["O", 0.2277, 0.9298, 0.8637], ["O", 0.9797, 0.9609, 0.9014], ["Zn", 0.1306, 0.861, 0.9176], ["Zn", 0.1227, 0.9014, 0.7132], ["Zn", 0.0421, 0.4529, 0.7461], ["O", 0.044, 0.5435, 0.4675], ["Ti", 0.9807, 0.4097, 0.6527], ["Zn", 0.2323, 0.2885, 0.5872], ["Zn", 0.3726, 0.871, 0.7444], ["O", 0.3506, 0.2065, 0.8916], ["O", 0.498, 0.7705, 0.648], ["Ti", 0.747, 0.9446, 0.5844], ["Ti", 0.7229, 0.1835, 0.5313], ["O", 0.5627, 0.7458, 0.9521], ["O", 0.7351, 0.2062, 0.4747], ["O", 0.2593, 0.4774, 0.8792], ["O", 0.6081, 0.5597, 0.6811], ["O", 0.6393, 0.3116, 0.6312], ["O", 0.0339, 0.0631, 0.7203], ["Zn", 0.5227, 0.7096, 0.4991], ["Ti", 0.6429, 0.1169, 0.8257], ["O", 0.539, 0.5529, 0.7844], ["O", 0.2151, 0.694, 0.5544], ["O", 0.4766, 0.9131, 0.8928], ["O", 0.0269, 0.7292, 0.9539], ["O", 0.733, 0.6827, 0.7505], ["Zn", 0.3368, 0.0287, 0.9006], ["O", 0.2926, 0.9104, 0.6882], ["Zn", 0.3642, 0.2066, 0.8255], ["O", 0.8022, 0.0075, 0.5281], ["Zn", 0.5372, 0.1791, 0.6129], ["O", 0.1148, 0.9353, 0.5487], ["O", 0.5607, 0.007, 0.4719], ["Zn", 0.0876, 0.9195, 0.6117], ["Zn", 0.8845, 0.6464, 0.9231], ["Ti", 0.0975, 0.1753, 0.6852], ["Zn", 0.5696, 0.9181, 0.6757], ["O", 0.1264, 0.42, 0.6214], ["Zn", 0.1132, 0.915, 0.8176], ["Ti", 0.6323, 0.8913, 0.9124], ["O", 0.8846, 0.9044, 0.4507], ["O", 0.4417, 0.8192, 0.5361], ["Ti", 0.6962, 0.8603, 0.7623], ["O", 0.491, 0.4492, 0.9074], ["Zn", 0.9018, 0.0351, 0.7596], ["Zn", 0.3546, 0.798, 0.8645], ["O", 0.9737, 0.3261, 0.7876], ["O", 0.1047, 0.2009, 0.5559], ["Zn", 0.4911, 0.9951, 0.5287], ["Zn", 0.5543, 0.3677, 0.7758], ["Ti", 0.2795, 0.8566, 0.5531], ["O", 0.0721, 0.2415, 0.9551], ["O", 0.2503, 0.7239, 0.9107], ["O", 0.3842, 0.3798, 0.4456], ["O", 0.3442, 0.6598, 0.826], ["O", 0.095, 0.2283, 0.8697], ["Ti", 0.7626, 0.572, 0.708], ["Ti", 0.6656, 0.6303, 0.8121], ["Zn", 0.6349, 0.6736, 0.6254], ["Zn", 0.2936, 0.2993, 0.7311], ["O", 0.2299, 0.233, 0.7872], ["O", 0.6799, 0.9847, 0.9567], ["Ti", 0.0913, 0.65, 0.509], ["Zn", 0.9718, 0.6245, 0.8239], ["O", 0.9563, 0.7377, 0.5212], ["Zn", 0.0437, 0.1149, 0.9157], ["Ti", 0.3395, 0.7585, 0.661], ["O", 0.436, 0.3728, 0.8261], ["Ti", 0.8589, 0.8556, 0.6671], ["O", 0.2607, 0.6356, 0.6348], ["O", 0.9561, 0.8124, 0.8276], ["O", 0.03, 0.841, 0.6642], ["O", 0.4509, 0.3797, 0.7243], ["Zn", 0.5978, 0.5866, 0.9239], ["Zn", 0.4816, 0.4443, 0.5394], ["Ti", 0.1716, 0.1031, 0.5141], ["O", 0.4854, 0.059, 0.6574], ["Zn", 0.2054, 0.3206, 0.9063], ["O", 0.6154, 0.0677, 0.568], ["Zn", 0.8066, 0.3804, 0.7882], ["O", 0.8816, 0.3754, 0.4452], ["Zn", 0.9393, 0.4152, 0.5506], ["O", 0.2046, 0.8574, 0.7675], ["O", 0.0114, 0.5908, 0.8841], ["Ti", 0.4221, 0.5211, 0.8504], ["O", 0.6704, 0.8005, 0.8152], ["O", 0.4853, 0.5405, 0.4889], ["O", 0.7777, 0.7821, 0.9003], ["O", 0.6201, 0.2133, 0.876], ["O", 0.5719, 0.616, 0.8625], ["O", 0.12, 0.338, 0.7072], ["O", 0.7876, 0.4998, 0.539], ["O", 0.6989, 0.7563, 0.4814], ["O", 0.4891, 0.0881, 0.8134], ["Zn", 0.9622, 0.9164, 0.5143], ["Ti", 0.8627, 0.8931, 0.867], ["Zn", 0.7908, 0.6728, 0.5312], ["O", 0.6003, 0.6146, 0.4287], ["O", 0.0565, 0.0426, 0.4741], ["O", 0.3162, 0.0219, 0.5268], ["O", 0.088, 0.5849, 0.7806], ["O", 0.2729, 0.1584, 0.6936], ["O", 0.0112, 0.0634, 0.808], ["O", 0.848, 0.2522, 0.5601], ["O", 0.5345, 0.2231, 0.9593], ["O", 0.7194, 0.7851, 0.5751], ["Ti", 0.5045, 0.281, 0.9063], ["O", 0.1999, 0.7456, 0.4751], ["Ti", 0.7023, 0.418, 0.585], ["O", 0.356, 0.1792, 0.6057], ["O", 0.3273, 0.4385, 0.569], ["Ti", 0.0775, 0.2171, 0.8124], ["O", 0.3842, 0.8785, 0.9859], ["O", 0.3473, 0.6897, 0.7196], ["Zn", 0.5909, 0.3733, 0.6839], ["O", 0.7542, 0.5503, 0.9513], ["O", 0.8711, 0.8731, 0.9897], ["O", 0.93, 0.5081, 0.6986], ["O", 0.9074, 0.9756, 0.6034], ["Ti", 0.1639, 0.5857, 0.9101], ["O", 0.7218, 0.4232, 0.7333], ["O", 0.2909, 0.8891, 0.6098], ["O", 0.6802, 0.2589, 0.7967], ["O", 0.7925, 0.7049, 0.662], ["O", 0.8066, 0.5412, 0.819], ["Ti", 0.3205, 0.0626, 0.6477], ["O", 0.3834, 0.8664, 0.4432]]}, "definitions": "The barrier for holes is the channel's valence edge less the insulator's, and that for electrons is the insulator's conduction edge less the channel's. By our own rule, the glass's valence edge passes over one filled level for every 20 anions, which in oxides usually puts it 0.2 to 0.7 eV under the highest, and with nitrogen can put it further. Its conduction edge passes over up to as many empty levels that are spread over fewer than ten atoms.", "run_times": ["r²SCAN and HSE06 on the channel's crystal in our DFT code (8 atoms): 26 s on 16 vCPUs (Intel Xeon).", "melt, quench and vibrations of the glass with PET-MAD, 6 runs (120 atoms): 2,623 to 2,769 s each on 4 vCPUs (AMD EPYC).", "r²SCAN relaxation of the glass in our DFT code, 6 runs (120 atoms): 228 to 1,535 s each on 16 vCPUs (AMD EPYC, Intel Xeon).", "levels of the glass in our DFT code, once with HSE06 and twice with dielectric-dependent PBE0, 6 runs (120 atoms): 412 to 1,030 s each on 16 vCPUs (AMD EPYC, Intel Xeon).", "melt and quench of the insulator on the channel with PET-MAD, 10 runs (236 atoms): 575 to 1,699 s each on 16 vCPUs (AMD EPYC, Intel Xeon).", "r²SCAN relaxation of the stack in our DFT code, 10 runs (236 atoms): 108 to 435 s each on 16 vCPUs (AMD EPYC, Intel Xeon)."]}